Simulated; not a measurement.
{"title": "HCl splitting its H–Cl bond, from starts over MgCl and O, on bare MgO(100) (after 1 HCl)", "sort": "a cation's further halogenation", "process": "chemical etching, by neutral molecules or atoms in a vacuum, with no ions, light or solvent", "equation": "*MgCl + HCl(g) → *MgCl–Cl + H (on 1 O)", "notation": "A star marks an atom that is bound to the rest of the solid, a dot a dangling bond, and (g) one molecule or atom in the gas. A cation is written with every halogen that touches it, shared ones included, and without its other anions, so that isn't its valence.", "surface": "bare MgO(100). The surface had already been through *Mg + *O + HCl(g) → *Mg–Cl + *O–H. Each earlier step gave the lowest such product that a search found, whatever its barrier.", "molecules": ["HCl, hydrogen chloride"], "series": [{"series": "A molecule parts over two of the surface's atoms (the etchant: HCl; the proton's relay: none; the earlier steps: 1 × HCl on one cation; the atoms to which its halves are drawn: a cation and O)", "what_changes": "the surface and its site", "here": "bare MgO(100); Mg and O"}, {"series": "A molecule parts over two of the surface's atoms (the etchant: HCl; the proton's relay: none; the surface: bare MgO(100); the atoms to which its halves are drawn: Mg and O; the earlier steps' gas: HCl)", "what_changes": "the number of earlier steps on that atom", "here": "1"}, {"series": "A molecule parts over two of the surface's atoms (the etchant: HX; the proton's relay: none; the surface: bare MgO(100); the earlier steps: 1 × HX on one Mg; the atoms to which its halves are drawn: Mg and O)", "what_changes": "the halogen X", "here": "Cl"}], "method": {"slab": "The slab was cut from the bulk crystal, with 3 planes, of which the lowest is held. Its back is bare and relaxed. For this record DFT relaxed all but the 32 held atoms of the slab's 98 (Mg₄₈HO₄₈Cl), in a periodic cell of 11.87 by 11.87 Å at 90° (1.41 nm²) that is 22.5 Å high. The cell's sides and the held atoms' places were set beforehand, with our DFT code, another plane-wave PAW code.", "dft": "Plane-wave PAW DFT in VASP 6.6.1, with a cutoff of 500 eV, the Γ point alone, Gaussian smearing of 0.01 eV and a dipole correction. Each gas is one molecule in a box, at the same cutoff. The PAW datasets are VASP's Cl_h, H_GW, Mg and O_GW_new, whose projectors are applied in real space on slabs. Structures were converged on r²SCAN+rVV10's own forces, to 0.03 eV/Å unless a doubt says otherwise, by our optimiser, in which a learned potential only chooses the next point. Each energy is then a single point from a fresh start, with its total moment held at a whole number. Where a closed shell on a slab had orbitals that polarise easily, or a narrow gap, a start with opposed moments was tried too, and a triplet if that won, if the gap was narrow or, in r²SCAN+rVV10, if one atom had filled and empty levels close together. A molecule with a small gap was tried at other total moments. Other methods began from r²SCAN+rVV10's moments, and on a slab kept an open shell's total. The lowest state is given, and that search can miss a lower one. The values in HSE06-D3(BJ), rev-vdW-DF2 and RPBE are such single points on r²SCAN+rVV10's structures, and not those methods' own minima or saddles. RPBE has no dispersion term, so can put a state that dispersion binds, as it does a large adsorbed molecule, far too high. Short launches in RPBE start each run, seed its spins, and print the charges of r²SCAN+rVV10's orbitals, which they then hold still. Their energies and forces, of which VASP can warn, aren't used. HSE06's exact exchange is on VASP's coarser grid (PRECFOCK = Fast), which by an estimate puts about 1% of such cases off by 0.02 to 0.05 eV, or over 10% of a small value.", "search": "Paths were searched with the potential PET-MAD (PET-MAD-S 1.6, learned from r²SCAN without spin), with D3(BJ) added. From 4 choices of reacting atoms it relaxed 290 poses with the bonds half made, tried to climb from 9 of them to saddles, and drove the bonds from 78 other starts, and found 4 paths, repeats included. 4 of the lowest paths were then tried in DFT. A path, or another reaction altogether, may exist. Beside those counts, a second search from 23 new starts, with another learned potential, offered DFT two further paths.", "zero_point_terms": "They are harmonic, from the vibrations of 14 atoms at and around the reacting bonds, with all the others held. DFT's are from central differences of 0.03 Å, which soften the turning of an X–H, so that a free H₂'s or HF's reads up to about 200i cm⁻¹. "}, "known_errors": ["This sort of step hasn't been checked against measurements. Where 17 saddles from the same search were set against experiments, mostly for small molecules on silicon and metals, r²SCAN+rVV10's energy from the gas was off by 0.38 eV on average (70% of their mean size), and too low in 16. These checks, and any counts of repeated searches, are from calculations in our DFT code, another code. The quickest 26 of 28 steps that were searched afresh in both codes had the same sort of outcome, though in one a search found only a part of the path. Their r²SCAN+rVV10 barriers and other energies differed by a mean 0.018 eV (under 2%), and by at most 0.05 eV but for two reaction energies (0.13 and 0.28 eV), whose searches probably found different products. The other 2 weren't compared.", "In a random 44 steps with a whole barrier, a harder search from another seed moved that by a mean 0.04 eV (3%), and lowered no highest saddle by over 0.05 eV, but in two it found only a barrier 0.3 or 0.5 eV (5 or 48%) higher. Of eight with a partial or stray path, it lowered one by 1.05 eV (75% of those barriers' mean). Of 11 with no barrier, it gave a saddle in one. ", "Energies are electronic ones, extrapolated to no smearing, with no zero-point, thermal or entropy terms and no spin–orbit coupling. They hold for this slab and coverage, and the slab's size wasn't varied for this case.", "A surface that earlier steps prepared may not be in its lowest form. "], "doubts": ["Some of these results are doubtful; see the notes after them."], "reacting_bonds": {"mechanism_searched": "The molecule's Cl goes to Mg. Its H is drawn towards O, but may end elsewhere.", "where_the_product's_search_began": "over two bonded atoms", "bonds_to_form": ["Mg65–Cl99"], "bonds_to_break": ["Cl99–H100"], "pairs_that_the_search_drew_together": ["O81–H100"], "bonds_free_to_break_or_stay": ["Mg65–O81"]}, "outcome": "No path for this step was found, so the barrier is unknown. The search ended thus: “It reacted in another way first.” The product is the lowest that a separate search with the potential found, relaxed by DFT.", "values": [{"quantity": "barrier", "definition": "No path was found.", "eV": null}, {"quantity": "adsorption energy", "definition": "The energy of the adsorbed complex less that of the reactants apart. It's negative where the gas binds, before it reacts. Only places near the reacting sites were searched.", "eV": {"r²SCAN+rVV10": -0.77, "HSE06-D3(BJ)": -0.78, "rev-vdW-DF2": -0.68, "RPBE": -0.31}, "agreement": "The slab's 3 methods with dispersion agree on the sign, and span 0.10 eV, or 13% of r²SCAN+rVV10's value. RPBE, without dispersion, has the same sign as r²SCAN+rVV10.", "zero_point_term_to_add_eV": {"r²SCAN+rVV10": 0.02}}, {"quantity": "reaction energy, with further reactions", "definition": "The energy of the surface after the step less that of the reactants apart. It's negative where the step releases energy. It isn't that of the equation as written, since other bonds have changed too (in the surface after the step, Mg65–Cl97 parted).", "eV": {"r²SCAN+rVV10": -0.99, "HSE06-D3(BJ)": -1.07, "rev-vdW-DF2": -0.81, "RPBE": -0.37}, "agreement": "The slab's 3 methods with dispersion agree on the sign, and span 0.26 eV, or 26% of r²SCAN+rVV10's value. RPBE, without dispersion, has the same sign as r²SCAN+rVV10.", "zero_point_term_to_add_eV": {"r²SCAN+rVV10": 0.12}}], "states": {"about": "All of these are r²SCAN+rVV10's, unless a key names another method. An atom's number is its place in the cell, and a bonded neighbour is any atom within about 1.3 times the sum of the covalent radii, which at a saddle can be a mere contact. Energies count from the surface before the step, with any arriving gas far away. Stiff vibrations are the harmonic ones above 1300 cm⁻¹, of the atoms around the reacting bonds alone. A slab's gap and edges are those of the whole thin slab at its k-points, surface states and underside included, so they aren't the material's own. Where a molecule has no bound empty level, its LUMO is a state of its box. The dipole is the whole cell's, and is positive where its positive end is on top. Bader's charges are from VASP's smooth valence density, in basins that critic2 found, and in tests lay up to 0.23 e from those of our DFT code (about 6% of Si's, and 10% of H's). ", "in_order": [{"state": "the surface before the step", "is": "a minimum", "lengths_Å": {"Mg65–O81": 2.01}, "stiff_vibrations_per_cm": [2865], "bonded_neighbours_Å": {"Mg65": "O81 2.01, O84 2.12, O93 2.12, O49 2.24, O96 2.35, Cl97 2.48", "O81": "Mg65 2.01, Mg70 2.06, Mg33 2.09, Mg66 2.11, Mg69 2.11"}, "bader_charges_e": {"Mg65": 1.68, "O81": -1.66}, "gap_eV": {"r²SCAN+rVV10": 4.15, "HSE06-D3(BJ)": 4.89}, "band_edges_from_the_vacuum_eV": {"r²SCAN+rVV10": {"highest_filled": -6.33, "lowest_empty": -2.18}, "HSE06-D3(BJ)": {"highest_filled": -6.98, "lowest_empty": -2.09}}, "dipole_e_Å": -0.7}, {"state": "the arriving gas", "is": "a molecule of HCl", "lengths_Å": {"Cl99–H100": 1.28}, "stiff_vibrations_per_cm": [2979], "bonded_neighbours_Å": {"Cl99": "H100 1.28", "H100": "Cl99 1.28"}, "bader_charges_e": {"Cl99": -0.3, "H100": 0.3}, "homo_lumo_gap_eV": {"r²SCAN+rVV10": 7.79, "HSE06-D3(BJ)": 8.3}}, {"state": "the adsorbed complex", "is": "a minimum off the path, the lowest that was found with the gas whole, which may lie at another site", "energy_eV": -0.77, "lengths_Å": {"Cl99–H100": 1.47, "Cl99–Mg65": 2.6, "H100–Cl97": 1.66}, "stiff_vibrations_per_cm": [3502], "bonded_neighbours_Å": {"Mg65": "O81 2.02, O93 2.11, O84 2.11, O49 2.16, O96 2.26, Cl99 2.60", "Cl97": "H100 1.66, Mg77 2.56", "Cl99": "H100 1.47, Mg65 2.60", "H100": "Cl99 1.47, Cl97 1.66"}, "bader_charges_e": {"Mg65": 1.68, "Cl97": -0.69, "Cl99": -0.6, "H100": 0.41, "sum over the atoms from the gas": -0.19}, "gap_eV": {"r²SCAN+rVV10": 4.14, "HSE06-D3(BJ)": 4.94}, "dipole_e_Å": -0.73, "other_bonds_since_the_reactants": "Mg77–Cl97 and Cl97–H100 formed, and Mg65–Cl97 parted"}, {"state": "the surface after the step", "is": "a minimum", "energy_eV": -0.99, "lengths_Å": {"Mg65–Cl99": 2.51, "Cl99–H100": 1.83, "O81–H100": 1.02, "Mg65–O81": 2.22}, "stiff_vibrations_per_cm": [2644, 2754], "bonded_neighbours_Å": {"Mg65": "O96 2.10, O84 2.12, O93 2.13, O49 2.18, O81 2.22, Cl99 2.51", "O81": "H100 1.02, Mg70 2.09, Mg69 2.17, Mg33 2.17, Mg65 2.22, Mg66 2.23", "Cl99": "Mg65 2.51", "H100": "O81 1.02"}, "bader_charges_e": {"Mg65": 1.68, "O81": -1.58, "Cl99": -0.79, "H100": 0.62, "sum over the atoms from the gas": -0.17}, "gap_eV": {"r²SCAN+rVV10": 3.77, "HSE06-D3(BJ)": 4.45}, "band_edges_from_the_vacuum_eV": {"r²SCAN+rVV10": {"highest_filled": -6.6, "lowest_empty": -2.82}, "HSE06-D3(BJ)": {"highest_filled": -7.21, "lowest_empty": -2.76}}, "dipole_e_Å": -1.22, "other_bonds_since_the_reactants": "Mg68–Cl97 formed, and Mg65–Cl97 parted"}]}, "structures": {"about": "Positions in Å of the reacting groups and the atoms that hold them, with the vacuum along +z. The minima and saddles are r²SCAN+rVV10's. The slab is periodic in its plane, so two bonded atoms may be printed a cell apart.", "the surface before the step": "Mg33 13.33 13.34 8.12; O49 11.84 11.85 8.14; Mg65 11.94 11.96 10.38; Mg66 11.85 14.83 10.19; Mg69 14.82 11.86 10.19; Mg70 14.82 14.83 10.19; O81 13.36 13.37 10.22; O84 13.33 10.36 10.20; O93 10.35 13.35 10.19; O96 10.29 10.29 10.31; Cl97 11.34 11.42 12.72", "the surface after the step": "Mg33 13.33 13.34 8.08; O49 11.84 11.86 8.16; Mg65 11.83 11.86 10.35; Mg66 11.77 14.89 10.22; Mg69 14.88 11.79 10.19; Mg70 14.88 14.89 10.17; O81 13.43 13.40 10.25; O84 13.34 10.39 10.21; O93 10.34 13.37 10.17; O96 10.28 10.45 10.35; Cl97 11.16 9.06 12.69; Cl99 12.22 12.72 12.67; H100 13.20 13.28 11.24"}, "notes_on_the_results": {"doubts": ["By the surface after the step, Mg65–Cl97 parted too. The search didn't ask for that, and the energies include it."]}, "run_times": ["search for the lowest product with the learned potential PET-MAD and D3(BJ), 2 runs (98 to 100 atoms): 205 to 212 s each on 16 vCPUs (AMD EPYC, Intel Xeon).", "r²SCAN+rVV10 relaxation in VASP, with the learned potential PET-MAD choosing the steps, 3 runs (96 to 98 atoms): 263 to 387 s each on 16 vCPUs (AMD EPYC, Intel Xeon).", "r²SCAN+rVV10 single point in VASP, after a rough start in RPBE, 11 runs (96 to 100 atoms): 172 to 313 s each on 32 vCPUs (AMD EPYC, Intel Xeon).", "r²SCAN+rVV10 relaxation of a molecule in VASP, with the learned potential PET-MAD choosing the steps (2 atoms): 57 s on 8 vCPUs (AMD EPYC).", "r²SCAN+rVV10 single point of a molecule in VASP, after a rough start in RPBE (2 atoms): 91 s on 8 vCPUs (AMD EPYC).", "relaxations with the learned potential PET-MAD and D3(BJ) (98 atoms): 299 s on 8 vCPUs (AMD EPYC).", "search for the step's paths with the learned potential PET-MAD and D3(BJ), 2 runs (100 atoms): 6,522 to 10,597 s each on 16 vCPUs (AMD EPYC).", "starts for a second search with the learned potential PET-MAD and D3(BJ), 2 runs (100 atoms): 148 to 202 s each on 8 vCPUs (AMD EPYC, Intel Xeon).", "searches for saddles and their ends with a learned potential, and not DFT, 2 runs (100 atoms): 31 to 39 s each on one shared H100.", "single points on a second search's paths with the learned potential PET-MAD and D3(BJ), 2 runs (100 atoms): 79 to 85 s each on 4 vCPUs (AMD EPYC, Intel Xeon).", "r²SCAN+rVV10 relaxation in VASP, with the learned potential PET-MAD choosing the steps, 8 runs (98 to 100 atoms): 177 to 799 s each on 32 vCPUs (AMD EPYC, Intel Xeon).", "r²SCAN+rVV10 search for saddles and their ends in VASP, with the learned potential PET-MAD choosing the steps, 2 runs (100 atoms): 15,485 to 22,897 s each on 32 vCPUs (AMD EPYC).", "rev-vdW-DF2 single point of a molecule in VASP, after a rough start in RPBE (2 atoms): 48 s on 8 vCPUs (AMD EPYC).", "RPBE single point of a molecule in VASP, after a rough start in RPBE (2 atoms): 26 s on 8 vCPUs (AMD EPYC).", "HSE06-D3(BJ) single point of a molecule in VASP, after a rough start in RPBE (2 atoms): 37 s on 8 vCPUs (AMD EPYC).", "rev-vdW-DF2 single point in VASP, after a rough start in RPBE, 4 runs (98 to 100 atoms): 162 to 228 s each on 16 vCPUs (AMD EPYC, Intel Xeon).", "RPBE single point in VASP, after a rough start in RPBE, 4 runs (98 to 100 atoms): 102 to 188 s each on 16 vCPUs (AMD EPYC, Intel Xeon).", "HSE06-D3(BJ) single point in VASP, after a rough start in RPBE, 4 runs (98 to 100 atoms): 217 to 374 s each on 32 vCPUs (AMD EPYC, Intel Xeon).", "r²SCAN+rVV10 force constants by finite differences in VASP, 4 runs (98 to 100 atoms): 2,433 to 12,705 s each on 32 vCPUs (AMD EPYC, Intel Xeon).", "r²SCAN+rVV10 force constants by finite differences in VASP (2 atoms): 359 s on 8 vCPUs (AMD EPYC)."]}